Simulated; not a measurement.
{"formula": "TlAsO2", "space_group": "Cc", "property": "spin–orbit splittings at the band edges", "method": {"name": "r²SCAN with spin–orbit coupling", "program": "dft", "known_error": "In our tests on 11 semiconductors with no atom heavier than tellurium, r²SCAN's split-off energies were typically 5% under the measured ones (in Carrier and Wei, arXiv:cond-mat/0403409), while its gaps are usually too narrow, and its spin splittings have had only one test against measurement (Sakano et al., arXiv:1205.3005)."}, "notes": ["The bands, and so the gap, were made self-consistent with spin–orbit coupling, with no atom moved.", "Coordinates of k are in the reciprocal axes of the conventional cell.", "The remaining notes are on the crystal's structure and ground state.", "The gap in r²SCAN+rVV10 is typically 20 to 30% too narrow, by our tests.", "With spin–orbit coupling a gap in r²SCAN+rVV10 is usually too narrow, so it needn't be nearer the real one than the gap without."], "caution": "The crystal's structure or ground state is in some doubt; see the notes after the results.", "values": {"r²SCAN_gap_without_the_coupling_eV": 2.64, "r²SCAN_gap_with_the_coupling_eV": 2.52, "valence_top_at": "near k = (0.55, 0.47, −0.02)", "conduction_bottom_at": "near k = (0.48, 0.49, −0.51)", "valence_spin_splitting_meV": 7, "valence_spin_splitting_coefficient_α_eV_Å": 0.08, "conduction_spin_splitting_meV": 13, "conduction_spin_splitting_coefficient_α_eV_Å": 0.36}, "structure": {"cell": {"a": 12.633, "b": 5.181, "c": 4.737, "beta": 108.98}, "sites": [["Tl", "4a", 0, 0.2508, 0], ["As", "4a", 0.2359, 0.2855, 0.7375], ["O", "4a", 0.0957, 0.2193, 0.5798], ["O", "4a", 0.2346, 0.3798, 0.1094]], "relaxed_in": "r²SCAN+rVV10", "starting_structure": "a calculated one, made by putting other elements into a structure from the Materials Project or the Crystallography Open Database and relaxing it with the learned potential PET-OMat"}, "ground_state": {"method": "r²SCAN+rVV10", "program": "dft", "energy_above_hull_meV_per_atom": 0, "magnetic_order": "none"}, "notes_on_the_results": {"notes": ["Without the coupling, neither edge is a threefold level that lies clear of the other bands, so no split-off energy is given.", "Spins at the valence edge: the band's two branches lie 6.7 meV apart. The edge lies 0.050 Å⁻¹ from the zone-boundary point k = (0.5, 0.5, 0), where time reversal makes them meet, and 1.3 meV higher than the band there. Near that point they part by 2αk, with a linear coefficient α of 0.08 eV Å roughly along [1 −3 1] and next to nothing across it. The spins keep mostly to one axis, roughly along [0 0 1]. Their component along it makes up 94% of their squared length, with each direction of k weighted by its splitting squared. Rashba's pattern makes up 69% of the spins' squared length, with the same weights.", "Spins at the conduction edge: the band's two branches lie 13 meV apart. The edge lies 0.019 Å⁻¹ from the zone-boundary point k = (0.5, 0.5, −0.5), where time reversal makes them meet, and 3.7 meV lower than the band there. Near that point they part by 2αk, with a linear coefficient α of 0.36 eV Å roughly along [1 2 3] and 0.07 across it. The spins keep mostly to one axis, roughly along [0 2 −3]. Their component along it makes up 95% of their squared length, with each direction of k weighted by its splitting squared. The points that are equivalent to it, or nearly, have other axes, and over them all the share is 61%. Rashba's pattern makes up 33% of the spins' squared length, with the same weights.", "The remaining notes are on the crystal's structure and ground state.", "Learned potentials relaxed some other structures of this formula and put them higher, and DFT didn't calculate them, so one may still be lower."]}, "run_times": {"this_property": ["r²SCAN single point, 2 runs (8 atoms): 15 s (60 k-points) and 26 s (256 k-points) on 4 vCPUs (Intel Xeon).", "r²SCAN single point with band energies, 2 runs (8 atoms, 60 k-points): 7 s (bands at 14 k-points) and 17 s (bands at 114 k-points) on 4 vCPUs (Intel Xeon).", "r²SCAN+SOC single point with band energies (8 atoms, 60 k-points, with a search for the band edges over many further k-points): 14 s on 16 vCPUs (AMD EPYC).", "Together these used 8.1 vCPU-minutes."]}}